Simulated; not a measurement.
{"formula": "ScNi6Zn6", "space_group": "Immm", "property": "plasma frequency and Fermi velocity", "method": {"name": "r²SCAN", "program": "The DFT code and BoltzTraP2 26.3.1", "known_error": "In our tests on 28 metals, its plasma frequencies missed the measured ones by 13% in the median and were mostly too high, most of all in the magnets Fe and FeSn, at 1.7 and 2.6 times the measured."}, "notes": ["BoltzTraP2 interpolated the bands from 4508 irreducible k-points. The sums over the Fermi surface are at 300 K, without spin–orbit coupling. The plasma frequency is Drude's, unscreened. All electrons are taken to have one mean free path λ, which isn't calculated. Correlations that make electrons heavier are left out."], "structure": {"cell": {"a": 4.859, "b": 8.117, "c": 8.429}, "sites": [["Sc", "2a", 0, 0, 0], ["Ni", "4h", 0, 0.2701, 0.5], ["Ni", "8k", 0.25, 0.25, 0.25], ["Zn", "4g", 0, 0.3369, 0], ["Zn", "4i", 0, 0, 0.3475], ["Zn", "4j", 0.5, 0, 0.1941]], "relaxed_in": "r²SCAN", "starting_structure": "a calculated one from the Alexandria database"}, "values": {"plasma_frequency_eV": 4.02, "rms_fermi_velocity_1e5_m_per_s": 4.11, "resistivity_times_mean_free_path_1e-16_ohm_m2": 13.6, "lowest_plasma_frequency_eV": 2.94, "highest_plasma_frequency_eV": 5.41, "resistivity_times_mean_free_path_along_best_axis_1e-16_ohm_m2": 8.2, "resistivity_times_mean_free_path_along_worst_axis_1e-16_ohm_m2": 22.5}, "ground_state": {"method": "r²SCAN", "program": "dft", "energy_above_hull_meV_per_atom": 41, "magnetic_order": "none"}, "notes_on_the_results": {"notes": ["The plasma frequency is 5.41 eV along b, 3.26 along c and 2.94 along a, with a root mean square of 4.02. On their own k-mesh, these sums have 0.47 states per eV and atom at the Fermi level.", "The resistivity times λ is 8.20 × 10⁻¹⁶ Ω m² along b, 18.7 along c and 22.5 along a, with a harmonic mean of 13.6."]}, "run_times": {"this_property": ["r²SCAN single point with band energies, 14 runs (13 atoms, 288 k-points): from 9 s (bands at 200 k-points) to 60 s (bands at 902 k-points) on 16 vCPUs (AMD EPYC), summing to 8.0 min.", "BoltzTraP2, band interpolation and Boltzmann transport, 4 runs (13 atoms): from 6 s (7 bands, 89 irreducible k-points) to 12 s (8 bands, 1,408 irreducible k-points) on 4 vCPUs, summing to 31 s.", "BoltzTraP2, band interpolation and Boltzmann transport (13 atoms, 8 bands, 4,508 irreducible k-points): 62 s on 32 vCPUs (Intel Xeon).", "Together these used 2.7 vCPU-hours."]}}